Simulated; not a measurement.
{"formula": "In4Te3", "space_group": "Pnnm", "property": "relaxed structure and ground state", "method": {"name": "BLYP", "program": "dft", "in_general": "The crystal is relaxed with density functional theory in a plane-wave PAW code, using BLYP, a GGA functional, with spin. DFT starts from a learned potential's guess (PET-MAD or PET-OMat) where that lies near the starting structure, and from the starting structure too where the guess goes far. A few collinear magnetic orders are tried wherever a moment survives, and the relaxation keeps the starting symmetry unless such an order lowers it. All this is at 0 K, for perfectly ordered crystals, without zero-point energy, spin–orbit coupling, a Hubbard U or long-range dispersion forces.", "caveats": ["Spin–orbit coupling, which is left out, may narrow or close this gap. In our tests on 257 tellurides, pooled over methods from PBE and r²SCAN to hybrids and G₀W₀, it took 0.2 eV off the gap in the median, and up to 0.6."]}, "structure": {"cell": {"a": 13.649, "b": 17.668, "c": 4.588}, "sites": [["In", "4g", 0.0419, 0.198, 0], ["In", "4g", 0.1221, 0.4316, 0], ["In", "4g", 0.1509, 0.0563, 0], ["In", "4g", 0.1469, 0.7181, 0], ["Te", "4g", 0.354, 0.4534, 0], ["Te", "4g", 0.3588, 0.1093, 0], ["Te", "4g", 0.3493, 0.7808, 0]], "relaxed_in": "BLYP", "starting_structure": "a measured one from the Crystallography Open Database", "before_relaxation": {"space_group": "Pnnm", "cell": {"a": 12.756, "b": 15.63, "c": 4.441}, "sites": [["In", "4g", 0.0248, 0.1831, 0], ["In", "4g", 0.1019, 0.4276, 0], ["In", "4g", 0.1459, 0.036, 0], ["In", "4g", 0.1551, 0.7154, 0], ["Te", "4g", 0.3519, 0.4223, 0], ["Te", "4g", 0.3605, 0.0965, 0], ["Te", "4g", 0.3626, 0.7739, 0]]}}, "values": {"volume_Å3_per_atom": 39.51, "density_g_per_cm3": 5.06, "formation_energy_eV_per_atom": -0.371, "band_gap_eV": 0.19, "least_direct_gap_eV": 0.19, "magnetic_order": "none"}, "measured": ["Measured at an unlisted temperature: a = 12.756 Å, b = 15.630 Å and c = 4.441 Å (Hogg and Sutherland, Acta Crystallographica B 29, 2483, 1973; COD 2106339). The relaxed volume is 25.0% larger. In the measured cell, the relaxed fractional coordinates put the farthest atom 0.49 Å from its measured place. One In atom's 3 nearest Te in the measured crystal lie at a mean of 2.87 Å, and in the relaxed one the same atoms lie at a mean of 2.99 Å. Either the calculation or the measurement may be at fault, since published coordinates are often much less sure than the cell."], "notes_on_the_results": {"notes": ["Relaxed In₄Te₃: space group Pnnm, 28 atoms in the primitive cell, 39.51 Å³ per atom, 5.06 g/cm³", "Neighbours: In1 has 2 In at 2.91 and 2.97 Å and 2 Te at 3.10 Å [2 more Te at 4.36 Å]. In2 has 3 Te (1 at 3.19 and 2 at 3.54 Å) [InTe₃, with angles of 81 and 89°; 2 more Te at 3.90 Å]. In3 and In4 have 1 In at 2.91 to 2.97 Å and 3 Te at 2.93 to 2.99 Å [InTe₃, with angles of 100, 102, 103 and 105°]. Te1 and Te2 have 3 In at 2.93 to 3.19 Å. Te3 has 5 In (1 at 2.98, 2 at 3.10 and 2 at 3.54 Å).", "DFT ends in this structure both from the starting structure and from a learned potential's guess.", "Formation energy: −0.371 eV per atom, from tetragonal In (space group I4/mmm) and trigonal Te (space group P3_121).", "Magnetism: no moments survive from a start with parallel spins.", "Band gap (BLYP): 0.19 eV, direct, at Γ. Spin–orbit coupling, which is left out, may narrow or close this gap. In our tests on 257 tellurides, pooled over methods from PBE and r²SCAN to hybrids and G₀W₀, it took 0.2 eV off the gap in the median, and up to 0.6."]}, "run_times": {"this_calculation": ["The learned potential PET-MAD, first guess at the structure, which DFT may not use (28 atoms): 17 s on 4 vCPUs (AMD EPYC).", "BLYP single point, 4 runs (28 atoms, 12 k-points): from 14 s (light settings) to 65 s (spin-polarised) on 4 vCPUs (AMD EPYC), summing to 2.9 min.", "BLYP relaxation, 4 runs (28 atoms): from 22 s (48 k-points, 2 steps) to 84 s (60 k-points, 10 steps) on 16 vCPUs, summing to 2.6 min.", "BLYP relaxation (28 atoms, 8 k-points, 2 steps): 16 s on 4 vCPUs (AMD EPYC).", "BLYP single point with band energies, 2 runs (28 atoms, 24 k-points): 18 s (bands at 11 k-points) and 51 s (bands at 51 k-points) on 16 vCPUs.", "BLYP single point with band energies (28 atoms, 24 k-points, bands at 4 k-points): 27 s on 4 vCPUs (AMD EPYC).", "Together these used 76 vCPU-minutes."]}}